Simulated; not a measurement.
{"material": "amorphous Si₅₀Al₃₇Mg₁₃ oxide", "nominal_atomic_percent": {"Al": 13.78, "Mg": 4.84, "O": 62.76, "Si": 18.62}, "how_its_cells_were_made": "The learned potential PET-MAD-S 1.6 cooled 6 melts of about 102 atoms (starting temperature 4000 to 4300 K) at 88 to 94 K/ps, with its pressure corrected to DFT's, to 45% of their starting temperature, and then to 300 K in a few ps. VASP, in r²SCAN+rVV10 without spin, then relaxed each glass's atoms and volume at 0 K. Springs kept the hot anions from pairing. So fast a quench leaves more disorder than a real glass has, and the composition may really crystallise or unmix.", "cell": "Number 6 of 6. One cell's values scatter about the glass's.", "atoms_in_the_cell": {"Al": 14, "Mg": 5, "O": 64, "Si": 19}, "structure": {"method": "A learned potential's quench, last relaxed in r²SCAN+rVV10 by our DFT code.", "cubic_cell_side_angstrom": 11.278, "positions_angstrom": {"Al": [[6.53, 11.1, 0.58], [1.5, 4.85, 8.91], [3.45, 0.96, 7.23], [6.55, 8.97, 5.18], [3.27, 2.43, 9.47], [2.19, 0.43, 0.45], [10.46, 8.22, 2.73], [1.25, 5.18, 6.08], [4.51, 5.26, 9.56], [10.49, 7.8, 5.87], [7.93, 7.58, 7.77], [7.49, 0.69, 5.23], [9.18, 2.4, 7.0], [10.64, 0.15, 5.67]], "Mg": [[7.81, 3.75, 4.24], [4.4, 7.37, 3.96], [6.32, 8.34, 1.93], [6.28, 6.01, 6.3], [7.49, 1.88, 2.08]], "O": [[11.07, 9.64, 5.67], [5.76, 10.23, 2.01], [10.78, 7.45, 1.24], [3.32, 11.13, 1.64], [2.98, 1.74, 10.94], [3.34, 1.81, 5.79], [9.73, 6.81, 10.25], [4.18, 3.45, 4.05], [0.18, 4.78, 9.99], [3.1, 4.16, 9.32], [2.13, 1.85, 3.44], [4.65, 2.02, 8.24], [2.9, 8.24, 0.39], [4.5, 6.42, 8.24], [5.74, 1.24, 1.29], [6.73, 7.91, 6.52], [6.18, 10.45, 10.3], [5.46, 3.89, 6.41], [9.09, 0.82, 6.16], [0.7, 4.1, 4.82], [8.25, 0.21, 0.89], [4.78, 9.09, 4.91], [0.28, 11.26, 3.99], [6.02, 4.35, 9.46], [0.54, 1.27, 6.28], [9.47, 3.39, 5.55], [5.54, 8.01, 11.18], [10.45, 2.25, 8.18], [7.46, 10.33, 4.92], [4.08, 5.89, 11.1], [0.46, 6.67, 5.79], [0.75, 0.82, 1.45], [7.7, 5.61, 4.86], [10.76, 2.24, 3.41], [4.63, 7.3, 2.1], [9.97, 9.49, 11.01], [4.6, 0.86, 3.69], [3.84, 10.59, 7.06], [8.27, 6.36, 2.3], [9.56, 7.57, 4.22], [2.08, 1.68, 8.26], [9.79, 4.76, 0.69], [1.86, 6.31, 8.09], [7.54, 5.79, 7.82], [6.32, 1.28, 6.41], [2.4, 10.0, 4.97], [0.97, 3.89, 7.47], [4.98, 5.84, 4.86], [7.5, 3.07, 7.8], [9.47, 7.91, 7.19], [2.95, 4.86, 6.04], [0.73, 8.07, 10.2], [7.39, 8.25, 9.25], [3.02, 8.5, 9.08], [9.5, 9.64, 2.37], [7.63, 9.04, 0.57], [8.8, 4.41, 9.65], [6.89, 7.89, 3.77], [0.74, 8.62, 3.4], [9.81, 4.63, 3.35], [3.17, 8.02, 6.54], [7.74, 3.79, 2.14], [1.88, 10.44, 10.57], [7.55, 1.86, 3.99]], "Si": [[4.19, 7.3, 0.55], [4.26, 4.47, 5.3], [5.91, 2.54, 7.25], [3.58, 9.48, 5.95], [8.91, 4.86, 2.0], [3.53, 1.96, 4.23], [0.71, 1.28, 2.96], [8.11, 6.8, 3.88], [8.98, 10.0, 0.92], [0.66, 2.27, 7.55], [6.65, 8.92, 10.44], [10.6, 3.59, 4.33], [10.62, 7.97, 11.0], [4.74, 0.23, 2.2], [2.12, 8.88, 10.38], [7.46, 4.51, 8.78], [0.92, 9.78, 4.43], [10.0, 5.21, 10.43], [3.14, 7.29, 8.0]]}}, "density": {"method": "The volume that VASP's r²SCAN+rVV10 gave after the learned potential's quench.", "known_error": "It was 4% from the measured density (root mean square) in 45 oxide glasses and dense films.", "g_per_cm3": 2.38}, "thermal_conductivity": {"method": "Calculated by the harmonic theory of Allen and Feldman, in r²SCAN+rVV10 without spin, by our plane-wave PAW DFT code. That relaxed the cell's atoms again at its volume, to 0.003 eV/Å, and found its force constants by perturbation theory, at 500 eV and Γ. They were interpolated to 4×4×4 wavevectors, with the long-ranged forces of the Born charges. A mode's diffusivity sums its couplings to the others by the heat flux, and we gave that sum's delta function a Gaussian's standard deviation of 1.4 meV, which is four spacings of the lower half of the modes. The modes have Bose–Einstein statistics, and the structure is frozen at every temperature. Anharmonicity, the long free paths of sound waves, any electrons' heat and a film's interfaces are left out.", "known_error": "It usually reads low, and it failed its check on films. For about 55 bulk oxide glasses at room temperature, it gave a median 0.8 of the measured value, and 0.65 to 1.1 for eight in ten. About a quarter of those were measured as diffusivities, which we multiplied by our own heat capacities. For 19 oxide and nitride films the median was 0.8 too, but that range was 0.5 to 1.6, and it predicted the changes between one laboratory's films no better than assuming none. In–Zn and In–Ga–Zn oxides read 0.45 to 0.75, and no oxide of Hf or Zr could be checked. Other temperatures are nearly unchecked, and the cold values can be much lower still, as Si₃N₄'s was at 100 K.", "cautions": ["Some of these results are doubtful; see the notes after them."], "at_300_k_w_per_m_k": 0.894, "along_x_y_and_z_at_300_k_w_per_m_k": [0.975, 0.893, 0.813], "by_temperature_w_per_m_k": {"100 K": 0.43, "150 K": 0.61, "200 K": 0.736, "250 K": 0.827, "300 K": 0.894, "400 K": 0.983, "500 K": 1.04, "600 K": 1.07}, "notes_on_the_results": {"cautions": ["In this cell, some interpolated modes away from Γ are imaginary, and are left out."]}}, "dielectric_response": {"method": "Perturbation theory in r²SCAN+rVV10 by our DFT code, on a shifted 2×2×2 mesh, with the ions' part from the harmonic modes at Γ. One soft mode can dominate that part in a cell.", "known_error": "These weren't themselves checked against measurements. In 356 oxide cells both constants were a median 2% above those of a method in VASP, whose static constant erred by about 25% against measured oxides. That one was 1.6 to 1.8 times too high for five of nine films with much La or Zr, and only 0.4 to 0.6 of the four highest measured constants, those of Nb₂O₅, SrTa₂O₆, LaLuO₃ and a bismuth borate.", "electronic_dielectric_constant": 2.29, "static_dielectric_constant": 5.63, "mean_born_charges_e": {"Al": 2.6, "Mg": 1.95, "O": -1.64, "Si": 3.09}}, "run_times": ["r²SCAN+rVV10 relaxation, perturbation theory with a field and Allen–Feldman sums in our DFT code (102 atoms): 427 s on 16 vCPUs (AMD EPYC)."]}